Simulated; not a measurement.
{"formula": "Ca5Mg3", "space_group": "P4/mmm", "property": "electric field gradients and quadrupole couplings", "method": {"name": "r²SCAN", "program": "dft", "known_error": "In our tests on 74 crystals, 83 quadrupole couplings of various elements lay typically 10% from the measured ones, and within 25% four times in five, though small ones can be far off."}, "notes": ["The gradients are for atoms at rest. Vzz is the tensor's principal value of largest size. A coupling is the size of eQVzz/h, for the isotope's tabulated quadrupole moment Q (Stone, IAEA, INDC(NDS)-0833, 2021). A site's number counts its element's sites in the structure's order."], "caution": "Some of these results are doubtful; see the notes after them.", "values": {"sites": {"Ca1": {"Vzz_1e21_V_per_m2": -0.02}, "Ca2": {"Vzz_1e21_V_per_m2": 0.01}, "Ca3": {"Vzz_1e21_V_per_m2": -0.1, "asymmetry": 0.0, "isotope": "43Ca", "quadrupole_coupling_size_MHz": 0.102, "highest_NQR_line_MHz": 0.022}, "Mg1": {"Vzz_1e21_V_per_m2": 0.07, "asymmetry": 0.0, "Vzz_axis": "along c", "isotope": "25Mg", "quadrupole_coupling_size_MHz": 0.323, "highest_NQR_line_MHz": 0.097}, "Mg2": {"Vzz_1e21_V_per_m2": 0.08, "asymmetry": 0.0, "Vzz_axis": "along c", "isotope": "25Mg", "quadrupole_coupling_size_MHz": 0.401, "highest_NQR_line_MHz": 0.12}}}, "structure": {"cell": {"a": 3.974, "c": 17.405}, "sites": [["Ca", "1a", 0, 0, 0], ["Ca", "2g", 0, 0, 0.2275], ["Ca", "2h", 0.5, 0.5, 0.3865], ["Mg", "1b", 0, 0, 0.5], ["Mg", "2h", 0.5, 0.5, 0.1142]], "relaxed_in": "r²SCAN", "starting_structure": "a calculated one from the Alexandria database"}, "ground_state": {"method": "r²SCAN", "program": "dft", "energy_above_hull_meV_per_atom": 18, "magnetic_order": "none"}, "notes_on_the_results": {"notes": ["At Mg1, a coarser mesh of k-points changes the gradient by 14%.", "At Mg2, a coarser mesh of k-points changes the gradient by 11%.", "At Ca1, Ca2 and Ca3, a coarser mesh of k-points may change the gradient by up to a quarter, or by 0.04 × 10²¹ V/m² where it is small.", "At Ca1 the asymmetry comes out as 0.00, and 43Ca's coupling and highest NQR line as 0.015 and 0.003 MHz. Only Vzz is given as a value, and it shows only that the gradient is near zero, since in a metal so small a one may be mostly the k-mesh's noise.", "At Ca2 the asymmetry comes out as 0.00, and 43Ca's coupling and highest NQR line as 0.015 and 0.003 MHz. Only Vzz is given as a value, and it shows only that the gradient is near zero, since in a metal so small a one may be mostly the k-mesh's noise.", "The remaining notes are on the crystal's structure and ground state.", "Learned potentials relaxed some other structures of this formula and put them higher, and DFT didn't calculate them, so one may still be lower."]}, "run_times": {"this_property": ["r²SCAN single point with electric field gradients (8 atoms, 1,452 k-points): 9 s on 16 vCPUs (AMD EPYC).", "r²SCAN single point with electric field gradients (8 atoms, 676 k-points): 16 s on 4 vCPUs (AMD EPYC).", "Together these used 3.5 vCPU-minutes."]}}